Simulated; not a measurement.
{"series": "Mo((CH3)3CN)2Cl2* + Si* → Mo((CH3)3CN)2Cl* + SiCl* on Mo(110)", "what_changes": "the layer that covers the face", "about": "These values are gathered from the members' own records, and the series may have further members that aren't given here. A pair of members is compared in the methods that have both. The methods disagree on it if two put it in opposite orders, each by more than any stated margin, and it's otherwise too close to tell if one is within that margin. Signs are counted likewise. A percentage is null where the mean size is within the margin. Agreement between methods doesn't show that they're right.", "quantities": [{"quantity": "the top above the reactants, in eV", "methods_and_checks": ["Plane-wave PAW DFT. rev-vdW-DF2 made the structures and vibrations, from starts that learned potentials proposed, and r²SCAN+rVV10, optB88-vdW and RPBE are single points on those structures. optB88-vdW is close kin to rev-vdW-DF2, so their agreement shows little. RPBE has no dispersion, so it binds large fragments too weakly, to the slab and to each other. A star marks what is adsorbed. Energies are electronic, with no zero-point energy unless they say so. PET-MAD ran with D3 dispersion. A covered cell keeps its whole layer, and no barrier to getting through that is counted. Against 15 barriers of small molecules on Ru, Rh, Ir and NiAl, derived from measurements (three are those of functionals that match molecular beams, one of them RPBE), the mean absolute error was 0.41 eV (46% of the mean size) in rev-vdW-DF2, 0.50 (55%) in r²SCAN+rVV10, 0.35 (39%) in optB88-vdW and 0.16 (18%) in RPBE. On average rev-vdW-DF2 put the 7 from the gas 0.56 eV (77%) too low, the 5 splittings on the surface 0.29 eV (31%) too low and the 3 recombinations 0.28 eV (22%) too high. In rev-vdW-DF2, 29 differences between them of over 0.2 eV (0.87 on average) were 58% off, and 86% had the right sign. So rev-vdW-DF2 missed our pass mark (0.2 eV and 25%, with differences under 50% off and 85% right in sign). RPBE met it. Trends between faces are barely tested. No measured case had a halogen, a precursor or a large ligand, or was on Mo or a silicide. That check is of clean faces. Among spectators only two values were checked, water's binding among O on Ru and CO's barrier to burning among O on Rh (with 0.44 of a layer, against the measured 0.5), and the mean absolute error was 0.18 eV (20% of the mean size) in rev-vdW-DF2, 0.33 (37%) in r²SCAN+rVV10, 0.18 (21%) in optB88-vdW and 0.27 (30%) in RPBE. These are too few for a pass."], "members": [{"member": "none", "rev-vdW-DF2": 1.08, "r²SCAN+rVV10": 1.11, "optB88-vdW": 1.19, "RPBE": 1.42}, {"member": "Si*, 20 in the cell, or 11.4 a nm²", "note": "Its own record lists doubts.", "rev-vdW-DF2": 0.51, "r²SCAN+rVV10": 0.62, "optB88-vdW": 0.48, "RPBE": 0.51}], "agreement": {"margin": 0.05, "all methods but RPBE": {"on_each_member's_sign": {"agree": 2, "disagree": 0}, "on_each_pair's_order": {"agree": 1, "disagree": 0}}, "all methods": {"on_each_member's_sign": {"agree": 2, "disagree": 0}, "on_each_pair's_order": {"agree": 1, "disagree": 0}}, "r²SCAN+rVV10 against rev-vdW-DF2": {"on_each_member's_sign": {"agree": 2, "disagree": 0}, "on_each_pair's_order": {"agree": 1, "disagree": 0}, "mean_difference": 0.07, "mean_absolute_difference_as_percent_of_the_mean_size": 8.8, "mean_absolute_difference_in_changes_between_members_as_percent_of_their_mean_size": 14.0}, "optB88-vdW against rev-vdW-DF2": {"on_each_member's_sign": {"agree": 2, "disagree": 0}, "on_each_pair's_order": {"agree": 1, "disagree": 0}, "mean_difference": 0.04, "mean_absolute_difference_as_percent_of_the_mean_size": 8.8, "mean_absolute_difference_in_changes_between_members_as_percent_of_their_mean_size": 24.6}, "RPBE against rev-vdW-DF2": {"on_each_member's_sign": {"agree": 2, "disagree": 0}, "on_each_pair's_order": {"agree": 1, "disagree": 0}, "mean_difference": 0.17, "mean_absolute_difference_as_percent_of_the_mean_size": 21.4, "mean_absolute_difference_in_changes_between_members_as_percent_of_their_mean_size": 59.6}}}]}